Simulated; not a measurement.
{"formula": "C3HF6KO4S2", "space_group": "C2/c", "property": "orbital make-up of the electronic states", "method": {"name": "r²SCAN+rVV10, with Löwdin's projections of the states", "program": "our DFT code", "known_error": "In our tests on 61 crystals, our DFT code and VASP agreed within 0.05 eV on a centre and 1 point on a share nine times in ten, but another choice of orbitals often changes a share by 10 to 60% of itself, and typically moves a centre by 0.1 eV, or by 0.3 for an early metal's d and 0.7 for a metal's p."}, "notes": ["Our DFT code projects the states on free atoms' orbitals, made orthogonal by Löwdin's method, and our own script averages over energy, so counts and shares are approximate.", "A shell's centre is the mean energy of the middle 80% of its filled states, over all its element's atoms, and its marks are the means around their 10% and 90% points. Its count includes its share of the bonds, so a formally empty shell has one too.", "Energies are from the valence-band top, and states are counted down to −12 eV, or −17 for K 3p. A shell may have gaps between its marks, so its centre is a mean and needn't be a level. Weight in a distant band can pull a mark far out, and the centre too.", "The shares of the highest filled and the lowest empty state are means over any states that are degenerate with them. Those within 0.3 eV can differ, since a flatter band nearby can outweigh that state.", "The rest of the states lies in shells that aren't named, such as most elements' outer s, or in no orbital, as between the atoms. Most metals' empty p shells aren't projected on, so their neighbours' counts and shares take in part of that weight.", "The remaining notes are on the crystal's structure and ground state.", "The gap in r²SCAN+rVV10 is typically 20 to 30% too narrow, by our tests."], "caution": "Some of these results are doubtful; see the notes after them.", "values": {"filled_shells": {"K 3p": {"electrons_per_atom": 6.0, "centre_eV": -11.25, "lower_mark_eV": -11.4, "upper_mark_eV": -11.0}, "H 1s": {"electrons_per_atom": 0.6, "centre_eV": -6.09, "lower_mark_eV": -8.4, "upper_mark_eV": -2.8}, "C 2p": {"electrons_per_atom": 2.2, "centre_eV": -5.52, "lower_mark_eV": -9.8, "upper_mark_eV": 0.0}, "O 2p": {"electrons_per_atom": 4.8, "centre_eV": -3.19, "lower_mark_eV": -6.6, "upper_mark_eV": -1.4}, "S 3p": {"electrons_per_atom": 1.7, "centre_eV": -6.74, "lower_mark_eV": -10.0, "upper_mark_eV": -4.2}, "F 2p": {"electrons_per_atom": 5.1, "centre_eV": -5.75, "lower_mark_eV": -9.3, "upper_mark_eV": -3.9}}, "shares_within_0.3_eV_of_the_valence_band_top_percent": {"C 2p": 73, "O 2p": 10, "F 2p": 5, "S 3p": 2, "the rest": 9}, "shares_within_0.3_eV_of_the_conduction_band_bottom_percent": {"S 3p": 33, "C 2p": 15, "O 2p": 13, "F 2p": 5, "H 1s": 3, "the rest": 32}, "shares_of_the_highest_filled_state_percent": {"C 2p": 73, "O 2p": 10, "F 2p": 5, "S 3p": 2, "the rest": 9}, "shares_of_the_lowest_empty_state_percent": {"S 3p": 30, "C 2p": 13, "O 2p": 12, "F 2p": 5, "H 1s": 3, "the rest": 36}}, "structure": {"cell": {"a": 24.645, "b": 5.104, "c": 15.956, "beta": 118.09}, "sites": [["K", "8f", 0.0309, 0.0026, 0.3934], ["H", "8f", 0.1108, 0.2015, 0.705], ["C", "8f", 0.097, 0.405, 0.694], ["C", "8f", 0.1664, 0.2811, 0.1233], ["C", "8f", 0.1778, 0.4252, 0.3811], ["O", "8f", 0.0502, 0.2375, 0.0622], ["O", "8f", 0.0769, 0.1708, 0.2649], ["O", "8f", 0.0685, 0.3991, 0.8301], ["O", "8f", 0.0906, 0.3432, 0.5328], ["S", "8f", 0.0935, 0.4533, 0.0974], ["S", "8f", 0.0963, 0.4422, 0.2857], ["F", "8f", 0.1618, 0.1945, 0.0409], ["F", "8f", 0.1804, 0.3036, 0.4568], ["F", "8f", 0.1754, 0.0751, 0.1797], ["F", "8f", 0.2123, 0.2954, 0.3515], ["F", "8f", 0.1998, 0.3323, 0.9051], ["F", "8f", 0.2143, 0.4408, 0.1639]], "relaxed_in": "r²SCAN+rVV10", "starting_structure": "a measured one from the Crystallography Open Database"}, "ground_state": {"method": "r²SCAN+rVV10", "program": "our DFT code", "energy_above_hull_meV_per_atom": 313, "magnetic_order": "none"}, "notes_on_the_results": {"notes": ["What a shell has below the lowest energy that is counted, as in the 2s bands of N, O and F, is left out, so its count can be short. That limit may run through a band here, so the marks and centres of S 3p may depend on it.", "The highest energy at which K 3p holds most of the states is −11.16 eV, and the next band begins 0.05 eV above that.", "The remaining notes are on the crystal's structure and ground state.", "The crystal's relaxation moved far from the starting structure.", "Its volume ends 7% smaller than in the measured structure from which it began. The calculation leaves out thermal and zero-point expansion."]}, "run_times": {"this_property": ["Our DFT code, r²SCAN+rVV10 single point with density of states (68 atoms, 5×5×5 k-mesh, 12×12×12 k-mesh for the density of states): 21 min on 16 vCPUs (AMD EPYC)."]}}